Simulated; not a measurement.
{"formula": "V2O3(SeO4)2", "space_group": "C2/c", "property": "point defect", "of": {"defect": "Ti on V's site"}, "method": {"name": "r²SCAN supercell at one k-point, searched from several starting structures in PBEsol, relaxed in VASP, given its energies by single points in our DFT code, corrected for its size, and set against HSE06's band edges", "program": "VASP 6.6.1 for the supercells' structures, with our DFT code for their energies, our DFT code for the band edges and the permittivity, and pydefect 0.10.1 for the correction", "known_error": "Twenty-four acceptors' levels were 0.26 eV from measured ones on average, and mostly too deep; formation energies were 0.5 eV off for Schottky and Frenkel pairs, nearly all in halides, and a like calculation of neutral oxygen vacancies was 0.8 eV off. All those tests but the oxygen vacancies' had VASP's energies for the supercells, and not our DFT code's. The cells weren't relaxed again in our DFT code, which would usually change the energies only slightly. A capture's relaxation and emission peak are more sensitive to that."}, "notes": ["Charges from +3 to −1 were calculated, in a supercell of 90 atoms whose images lie 9.8 Å apart. There, at one mean-value k-point, away from Γ, VASP relaxed 16 defect structures with PBEsol, and then, with r²SCAN, the best at each charge that the defect held. A relaxation stops, often at its first step in the second functional, once it is predicted to gain under 4 meV more in the first or 8 meV in the second, and that gain is counted. One that runs out of steps may have up to 50 meV left. The size correction (after Kumagai and Oba) uses a static permittivity of 7.6 to 17.9 by axis.", "The remaining notes are on the crystal's structure and ground state.", "In our tests on thirteen oxides of pentavalent V, the gap in r²SCAN was from 13% narrower than the measured one to 30% wider, and more often wider."], "caution": "Some of these results are doubtful; see the notes after them.", "values": {"host_band_gap_eV": 3.74, "stable_charges": [3, 2, 1, -1], "transition_levels": [{"charges": "+3/+2", "above_valence_band_eV": 0.07, "below_conduction_band_eV": 3.67}, {"charges": "+2/+1", "above_valence_band_eV": 1.9, "below_conduction_band_eV": 1.84}, {"charges": "+1/-1", "above_valence_band_eV": 1.96, "below_conduction_band_eV": 1.78}], "formation_energy_with_fermi_level_at_valence_band_top_eV": {"+3": -2.4, "+2": -2.33, "+1": null, "0": 1.69, "-1": 3.49}, "formation_energy_with_fermi_level_in_mid_gap_eV": null, "growth_for_these_energies": {"chemical_potentials_from_elements_at_0_K_eV": {"Ti": -10.21, "V": -8.64}, "in_equilibrium_with": ["the phases into which the crystal would decompose, in its place", "solid V₂O₃(SeO₃)₂ from the Materials Project", "solid Ti(SeO₃)₂ from the Materials Project", "solid TiV₂O₇ from the Materials Project"]}, "unpaired_electrons": {"+3": 0, "+2": 1, "+1": null, "-1": 0}, "capture_of_a_carrier": {"charge_before": 0, "captures": "electron", "zero_phonon_line_eV": 1.94, "relaxation_energy_eV": null, "mean_phonon_energy_meV": null, "huang_rhys_factor": null, "classical_barrier_to_nonradiative_capture_eV": null, "emission_peak_if_radiative_eV": null, "emission_width_at_300_K_eV": null}}, "structure": {"cell": {"a": 15.398, "b": 5.567, "c": 9.815, "beta": 111.54}, "sites": [["V", "8f", 0.1214, 0.0863, 0.2933], ["Se", "8f", 0.1467, 0.3647, 0.5995], ["O", "4e", 0, 0.1123, 0.25], ["O", "8f", 0.0909, 0.4059, 0.1254], ["O", "8f", 0.0956, 0.1095, 0.6181], ["O", "8f", 0.1474, 0.3634, 0.4306], ["O", "8f", 0.1514, 0.1157, 0.9113], ["O", "8f", 0.2445, 0.151, 0.2805]], "relaxed_in": "r²SCAN", "starting_structure": "a calculated one from the Materials Project"}, "ground_state": {"method": "r²SCAN", "program": "our DFT code", "energy_above_hull_meV_per_atom": 28, "magnetic_order": "none"}, "notes_on_the_results": {"notes": ["Aligned by the mean electrostatic potential, HSE06's valence-band top lies 0.77 eV below r²SCAN's, and its conduction-band bottom 0.55 eV above r²SCAN's, whose gap is 2.41 eV with the supercell's settings. Unless it is said below, a deep level stays put while those edges move, so its depth changes by that edge's shift.", "The formation energies and levels are from single points in our DFT code with r²SCAN, at the same k-point, on the structures that VASP relaxed: the perfect cell's and the defect's at charges of +3, +2, +1, 0 and −1. The elements' energies are our DFT code's too, as the chemical potentials are. The structures, the spins, the orbitals that decide which states count and the relaxation that follows a capture are VASP's. So are r²SCAN's own gap and band edges above, and the energy by which the perfect crystal traps a carrier, which therefore compares only roughly with the energies here.", "The level (+1/−1) takes more than one electron at once (negative U), and there the charge 0 lies 0.16 eV higher.", "At a charge of −1, it has 2 O at 1.63 to 1.91 Å, where V had 2 O at 1.56 to 1.76 Å. At a charge of +1, it has 6 O at 1.85 to 2.00 Å, where V had 5 O at 1.56 to 1.99 Å, and lies 0.4 Å off the site, and one O atom has moved 1.3 Å off its site, and two O have formed a bond of 1.46 Å. At a charge of +2, with one unpaired electron and 87% of the atoms' spin on two O, it has 6 O at 1.83 to 2.06 Å, where V had 5 O at 1.56 to 1.99 Å, and lies 0.6 Å off the site, and one O atom has moved 1.4 Å off its site, and two O have formed a bond of 1.34 Å. At a charge of +3, it has 5 O at 1.82 to 1.99 Å, where V had 5 O at 1.56 to 1.99 Å (of which 1 O is now 2.36 Å away), and lies 0.6 Å off the site, and one O atom has moved 1.4 Å off its site, and two O have formed a bond of 1.44 Å.", "By these energies the crystal can't form from O₂ at 1000 K and 1 bar (−1.10 eV for O), so, of the growths that its competing phases allow, the one that needs the least of that gas is taken, whether or not it is the best. These energies put the crystal 24 meV per atom above its competing phases of other formulas, which is within the functional's error, so it is taken as level with them, which narrows the chemical potentials' range or fixes them.", "At a charge of 0 the defect can capture an electron from the conduction-band bottom, which frees 1.94 eV. The energy that the atoms then give to phonons is uncertain, since before they move the captured carrier may lie partly in a band, so it isn't given, and nor is what follows from it. Any error in HSE06's gap passes into these energies. This capture is at the level (0/−1), 1.80 eV above the valence-band top and 1.94 eV below the conduction-band bottom. That isn't among the levels above, since the state at a charge of 0 misses being stable by 0.16 eV where it comes nearest. In that state, with one unpaired electron and 75% of the atoms' spin on one O, it has 6 O at 1.80 to 2.12 Å, where V had 5 O at 1.56 to 1.99 Å. Transitions within Ti's own d or f shells weren't calculated. The electron is taken from its band's edge, though by this method it first traps itself in this crystal, by 0.50 eV, which would lower the zero-phonon line by as much.", "Where Ti has a partly filled d or f shell, its levels are less sure, since r²SCAN misplaces such a shell. That near the valence-band top, and at so high a charge, (+3/+2) may not lie in the gap at all, given the error of the correction for the cell's size.", "With the Fermi level near enough to the valence-band top, or less than 0.25 eV below the conduction-band bottom, its energy is below zero, so it would form until it had pushed the Fermi level back.", "The level (+3/+2) lies inside r²SCAN's own valence band, and would leave the gap if it moved with that edge to HSE06's. By this method, the last hole at a charge of +3 is bound hardly more deeply, if at all, than one that traps itself in the perfect crystal, which gains 0.67 eV with its self-interaction avoided. So it may belong or pass to the host, and that charge may not be stable. This Ti has no valence electron left to give once the defect's charge is −1, so at +1 and +3 the further holes are on the host's atoms. Only the nearest neighbours are listed, so longer bonds may be left out. In such a compound of V, HSE06's gap may be too wide as well as too narrow, and the levels' depths err with it. The edges' error also passes into the formation energies of charged states, and of those with a shallow or localised carrier.", "With two or more holes, this defect may have a lower structure than the search found, since two O atoms can then bond, and not every pair was tried. So the values that this is likeliest to change aren't given, and the others are for the structures that were found."]}, "run_times": {"this_property": ["Our DFT code, r²SCAN single point, 7 runs: from 16 s (30 atoms, 30 k-points) to 4.6 min (90 atoms, 1 k-point, spin-polarised) on 4 vCPUs (Intel Xeon), summing to 12 min.", "Our DFT code, HSE06 single point with band energies (30 atoms, 30 k-points, bands at 2 k-points): 4.3 min on 16 vCPUs (AMD EPYC).", "Our DFT code, r²SCAN single point with band energies (30 atoms, 60 k-points, bands at 4 k-points): 10 s on 16 vCPUs (AMD EPYC).", "Our DFT code, r²SCAN DFPT Γ-point phonons, permittivity and Born charges with their ground state (30 atoms, 36 k-points, further k-points of its own for the field's response): 6 s on one H100 GPU.", "pydefect, finite-size charge corrections, 20 runs: 2 to 4 s each on 4 vCPUs, summing to 47 s.", "Its runs, timed or not, include those on the perfect crystal, and any on an element, but not those behind its hull of competing phases."]}}